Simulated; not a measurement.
{"formula": "Ca3VBr8", "space_group": "R-3m", "property": "magnetic ordering temperature, exchange couplings and magnons", "method": {"name": "r²SCAN+U+rVV10 (U = 1 eV on V) fit to collinear orders' energies, with a classical Monte Carlo", "program": "The DFT code and UppASD 6.0.2", "known_error": "On oxides and fluorides with a U it was mostly too low, and came within a quarter of the measured ordering temperature for 7 of 9 in our first test but only 1 of 11 in a second, where it gave 0.1 to 2 times the measured one, and it was far too high for a ferromagnetic iodide."}, "notes": ["These values belong to the calculated collinear order, which may well not be the real one, and another order would have others.", "The couplings are from the energies of collinear orders, with the relaxed crystal held. 6 runs were made, in cells of up to 24 atoms. The k-meshes have 15 to 18 points.", "The model leaves out anisotropy, which can hold a collinear order against a small gain.", "The Curie–Weiss temperature is much rougher than an ordering temperature, and can have the wrong sign where couplings compete.", "A coupling's neighbours are the number of such pairs that an atom of its first site has, on average.", "With the same couplings, quantum spins S would have mean-field and Curie–Weiss temperatures (S + 1)/S times as large as these classical ones.", "With a U the couplings and magnons may still be too strong. Classical spins order too low, which can hide that in the temperature.", "The remaining notes are on the crystal's structure and ground state.", "In our tests on five chlorides and bromides, the gap in r²SCAN with a U was up to 1.5 eV too narrow.", "r²SCAN+U+rVV10 can choose the wrong magnetic order, or give one to a crystal that really has none."], "caution": "Some of these results are doubtful; see the notes after them.", "values": {"neel_temperature_K": null, "mean_field_temperature_K": null, "curie_weiss_temperature_K": -2.8, "model_keeps_the_order": false, "magnon_bandwidth_meV": null, "mean_spins_with_what_they_induce_μB": {"V": 3.0}, "chief_couplings": [{"pair": "V–V", "distance_Å": 7.87, "neighbours": 6, "spins": "67% opposed", "J_meV": -0.05}, {"pair": "V–V", "distance_Å": 8.22, "neighbours": 6, "spins": "67% opposed", "J_meV": -0.07}]}, "structure": {"cell": {"a": 8.222, "c": 18.825}, "sites": [["Ca", "9d", 0.5, 0, 0.5], ["V", "3b", 0, 0, 0.5], ["Br", "6c", 0, 0, 0.2508], ["Br", "18h", 0.1557, 0.8443, 0.5814]], "relaxed_in": "r²SCAN+U+rVV10 (U = 1 eV on V)", "starting_structure": "a calculated one from the Alexandria database"}, "ground_state": {"method": "r²SCAN+U+rVV10", "program": "dft", "energy_above_hull_meV_per_atom": 17, "magnetic_order": "antiferromagnetic", "kind_of_order_is_decided_in_this_method": false}, "notes_on_the_results": {"notes": ["They are fitted to E = −Σ J e·e over pairs of unit vectors, so a positive J favours parallel spins. There are 2 couplings, out to 8.2 Å, which take in those of longer bonds. The fit misses the energies by 0.00 meV per spin, where those energies span 0.48 meV per spin.", "All of one atom's couplings add up to: V +0.24 meV. In such a sum each counts as positive where it favours this order. In the model, parallel spins lie 0.48 meV per spin above this order, with the structure held.", "Cooled in UppASD, the model ends in a spiral or canted state, under 0.01 meV per spin below this order. That gain is 3.9% of the cooled state's energy. In that state the V–V pairs at 8.22 Å that are parallel in this order have a mean cosine of +0.31, and the V–V pairs at 8.22 Å that are opposed in this order have a mean cosine of −0.81.", "In a classical Monte Carlo (UppASD) the cooled state orders at 0.31 K, against 0.96 K in mean field. Since that state isn't the collinear order that was calculated, neither of its temperatures is given as a value. In one direction the order has next to no stiffness, so the Monte Carlo's figure depends much on the shape of the sample that was simulated, and isn't given as a value.", "The remaining notes are on the crystal's structure and ground state.", "The magnetic order is undecided, since the lowest states are too close to rank with confidence. The spins lie 7.9 Å or more apart and hardly couple, so they would be paramagnetic at all but the lowest temperatures.", "The gap depends on the order: in r²SCAN+U+rVV10 and on the same k-points, another state, with a net moment of 3.0 μB per formula unit, has a gap that is 0.10 eV narrower."]}, "run_times": {"this_property": ["r²SCAN+U+rVV10 single point, 4 runs (24 atoms, spin-polarised): from 11 s (15 k-points) to 21 s (18 k-points) on 16 vCPUs (Intel Xeon), summing to 61 s.", "r²SCAN+U+rVV10 single point, 2 runs (24 atoms, 16 k-points, spin-polarised): 20 to 40 s each on 4 vCPUs (Intel Xeon).", "UppASD, classical Heisenberg Monte Carlo temperature scan with the model's ground state (2 spins and 12 couplings per cell, supercells of some thousands of spins): 22 s on 16 vCPUs (AMD EPYC).", "Together these used 26 vCPU-minutes."]}}